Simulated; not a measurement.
{"formula": "Nb5Rh4Ir", "space_group": "P4/mmm", "property": "orbital make-up of the electronic states", "method": {"name": "r²SCAN, with Löwdin's projections of the states", "program": "our DFT code", "known_error": "In our tests on 61 crystals, our DFT code and VASP agreed within 0.05 eV on a centre and 1 point on a share nine times in ten, but another choice of orbitals often changes a share by 10 to 60% of itself, and typically moves a centre by 0.1 eV, or by 0.3 for an early metal's d and 0.7 for a metal's p."}, "notes": ["Our DFT code projects the states on free atoms' orbitals, made orthogonal by Löwdin's method, and our own script averages over energy, so counts and shares are approximate.", "A shell's centre is the mean energy of the middle 80% of its filled states, over all its element's atoms, and its marks are the means around their 10% and 90% points. Its count includes its share of the bonds, so a formally empty shell has one too.", "Energies are from the Fermi level, and states are counted down to −12 eV, or −17 for Nb 4d. A shell may have gaps between its marks, so its centre is a mean and needn't be a level. Weight in a distant band can pull a mark far out, and the centre too.", "Densities of states are of both spins, and are converged to about 5%, except beside narrow peaks and in dips. Those at the Fermi level are averaged over about 0.1 eV, so beside a steep edge they take in its tail.", "The rest of the states lies in shells that aren't named, such as most elements' outer s, or in no orbital, as between the atoms. Most metals' empty p shells aren't projected on, so their neighbours' counts and shares take in part of that weight.", "These states are calculated without spin–orbit coupling, which would split Ir 5d."], "structure": {"cell": {"a": 2.853, "c": 19.25}, "sites": [["Nb", "1a", 0, 0, 0], ["Nb", "2g", 0, 0, 0.1996], ["Nb", "2g", 0, 0, 0.3998], ["Rh", "2h", 0.5, 0.5, 0.1], ["Rh", "2h", 0.5, 0.5, 0.299], ["Ir", "1d", 0.5, 0.5, 0.5]], "relaxed_in": "r²SCAN", "starting_structure": "a calculated one from the Alexandria database"}, "values": {"filled_shells": {"Nb 4d": {"electrons_per_atom": 4.1, "centre_eV": -2.51, "lower_mark_eV": -4.9, "upper_mark_eV": -0.4}, "Rh 4d": {"electrons_per_atom": 8.2, "centre_eV": -2.96, "lower_mark_eV": -4.6, "upper_mark_eV": -1.1}, "Ir 5d": {"electrons_per_atom": 7.8, "centre_eV": -3.31, "lower_mark_eV": -5.2, "upper_mark_eV": -1.1}}, "states_at_the_fermi_level_per_eV_per_atom": 0.8, "mean_states_per_eV_per_atom_in_ranges_from_the_fermi_level": {"−1.5 to 0 eV": 1.03, "−0.3 to 0 eV": 0.83, "0 to 0.3 eV": 0.78, "0 to 1.5 eV": 0.66}, "shares_at_the_fermi_level_percent": {"Nb 4d": 61, "Rh 4d": 22, "Ir 5d": 5, "the rest": 13}, "states_at_the_fermi_level_per_eV_per_atom_of_its_element": {"Nb 4d": 0.96, "Rh 4d": 0.43, "Ir 5d": 0.39}}, "ground_state": {"method": "r²SCAN", "program": "our DFT code", "energy_above_hull_meV_per_atom": 37, "magnetic_order": "none"}, "notes_on_the_results": {"notes": ["Within 1.5 eV of the Fermi level the density of states, per eV and atom and averaged over about 0.1 eV, is highest (1.33) at −0.75 eV. Within 1.5 eV of the Fermi level it is lowest (0.55) at +1.20 eV."]}, "run_times": {"this_property": ["Our DFT code, r²SCAN single point with density of states (10 atoms, 432 k-points, 2,116-point k-mesh for the density of states): 28 s on 16 vCPUs (Intel Xeon)."]}}